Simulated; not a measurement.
{"formula": "SrSc2Ni9", "space_group": "R-3m", "property": "magnetocrystalline anisotropy and orbital moments", "method": {"name": "r²SCAN with spin–orbit coupling, in the projected form, by second variation, summed by tetrahedra, without the spins' canting", "program": "dft", "known_error": "On 20 ferromagnetic metals in our tests, given their measured structures and orders, it had the measured easy direction for 16 and the anisotropy constant within a factor of two for 10, but another order can reverse its sign. r²SCAN has no unique form for spins that can tilt. On 60 random magnets with small cells, in the DFT code but with smearing, older PAW data and coarser k-meshes, the spin–orbit part in its multicollinear form, which we trust less, differed from the projected form's by a median of 21%, and had the other sign for 6."}, "notes": ["The anisotropy is for 0 K, and includes the dipolar energy. We haven't tested the orbital moments against measurements.", "An element's sites are numbered as they come in the structure."], "caution": "The crystal's structure or ground state is in some doubt; see the notes after the results.", "structure": {"cell": {"a": 4.906, "c": 23.543}, "sites": [["Sr", "3a", 0, 0, 0], ["Sc", "6c", 0, 0, 0.1418], ["Ni", "3b", 0, 0, 0.5], ["Ni", "6c", 0, 0, 0.3331], ["Ni", "18h", 0.1647, 0.8353, 0.2479]], "relaxed_in": "r²SCAN", "starting_structure": "a calculated one from the Alexandria database"}, "values": {"anisotropy_constant_MJ_per_m3": -0.23, "anisotropy_energy_meV_per_magnetic_atom": -0.026, "easy_plane_at_right_angles_to": "c", "direction_is_clear_of_the_k_point_error": true, "spin_magnetisation_T": 0.16, "orbital_moments_μB": {"spins along c": {"Sc": -0.003, "Ni1": 0.013, "Ni2": 0.034, "Ni3": 0.023}, "spins along a": {"Sc": -0.003, "Ni1": 0.016, "Ni2": 0.041, "Ni3": 0.023}}}, "ground_state": {"method": "r²SCAN", "program": "dft", "energy_above_hull_meV_per_atom": 37, "magnetic_order": "ferromagnetic"}, "notes_on_the_results": {"notes": ["Spin–orbit coupling is added to the collinear state by second variation. In r²SCAN the spin moments within atomic spheres are Sc −0.10, Ni1 0.24, Ni2 0.42, Ni3 0.33 μB.", "The spins lie in the plane at right angles to c. Along c they cost 0.0257 meV per magnetic atom more, so K = −0.227 MJ/m³, to within about 0.041 from the k-points and how they are summed.", "In meV per magnetic atom, the energy along a less that along c is made of −0.0165 from spin–orbit coupling in second variation with smearing, −0.0094 from removing the smearing and +0.0002 from the dipolar fields between the atoms (without a sample's shape). Half the change in each element's spin–orbit energy is Sr +0.0026, Sc +0.0000, Ni −0.0184. That splits what two elements cause together equally between them, and would add up to the first part if second order were exact. The shares leave out what removing the smearing adds, so they are at best a rough guide to which element causes the anisotropy.", "Orbital moments are means over a site's atoms, projected on orthogonalised (Löwdin) atomic orbitals, in second variation, and positive where parallel to the atom's spin.", "The anisotropy field 2|K|/M would be 3.48 T, but no field, magnetic hardness or energy product is given as a value where μ₀M is under 0.2 T.", "The dipolar part is summed over the spin density of the run without spin–orbit coupling. It leaves out each atom's field on itself, taking an atom to be all the points that lie nearest to it. With touching spheres as the atoms, it would be +0.0003 meV per magnetic atom, in place of +0.0002.", "In its projected form, r²SCAN sees the spin density only along the direction that is being tested, so a tilt of the spins away from that direction has no exchange field. Symmetry lets the spins cant when they lie along some of these directions. The projected form leaves out the energy of that canting, which can exceed the whole anisotropy, and reverse its sign.", "The finest k-mesh has 2,048 points. The directions' energies are summed on it by tetrahedra, which have no smearing but converge more slowly with the k-mesh. The density, the spin and orbital moments and the elements' shares have a Gaussian smearing of 0.1 eV. The PAW data and the cutoff, of 528 eV, are the defaults of the DFT code.", "The remaining notes are on the crystal's structure and ground state.", "DFT often gives a metal weak moments that the real one lacks, so this one's may not be real."]}, "run_times": {"this_property": ["r²SCAN single point (12 atoms, 256 k-points, spin-polarised): 34 s on 4 vCPUs (Intel Xeon).", "NumPy and SciPy, dipolar sum over the spin density: 7 s on 4 vCPUs (Intel Xeon).", "r²SCAN single point with force-theorem magnetic anisotropy, continued from the converged state (12 atoms, 256 k-points, 2,048-point k-mesh for the non-self-consistent bands, spin-polarised): 5.4 min on 4 vCPUs (Intel Xeon).", "Together these used 24 vCPU-minutes."]}}